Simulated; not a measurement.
{"material": "amorphous Zr₅₇Ti₂₆Hf₁₂Nb₅ oxide", "family": "amorphous high-κ oxides", "design": {"base": "Zr", "second": "Nb", "second_percent": 5, "third": "Hf", "third_percent": 12, "fourth": "Ti", "fourth_percent": 26, "nitrogen": 0}, "nominal_atomic_percent": {"Hf": 3.97, "Nb": 1.65, "O": 66.94, "Ti": 8.6, "Zr": 18.84}, "method": "One cell of this glass, which learned potentials quenched from the melt and DFT then relaxed. One cell's values scatter about the glass's. Springs kept the hot anions from pairing. So fast a quench leaves more disorder than a real glass has, and the composition may really crystallise or unmix. VASP then calculated the cells in r²SCAN+rVV10 at one k-point, without spin. A cell counts as relaxed if no force is over 0.15 eV/Å. A learned potential proposes how the ions follow a strain or a field, and directions in which it slides are pinned. That can leave one cell's modulus a fifth too high. The moduli are Voigt's averages, an upper bound. Neighbours are counted within 1.32 times the cation's usual distance to its three nearest anions, and their means are over the cations. The mean bond length averages each kind of bond's median. The formation energy is from the elements' crystals and molecules, whose runs had their own cutoff and k-meshes, with no correction. The electrons' responses are plain r²SCAN's. The spectrum is of independent electrons on a finer mesh, with the empty bands raised by HSE06's shift. Tauc's line is fitted where α is 30,000 to 200,000 per cm, and no gap is given where it ends well below the cells' lowest transitions. The index is at 633 nm, from ε∞ in a finite field, with that spectrum's dispersion.", "check_against_measurements": {"summary": "Against measurements on dense films and bulk glasses of oxides and oxynitrides, this method's mean error, and its root-mean-square error in a change, were: density 1% low and 5% (45 cases); Young's modulus 18% low and 21% (29 cases); index 1% high and 3% (34 cases); dielectric constant κ 3% low and 37% (76 cases); Tauc gap 13% low and 23% (31 cases, and 1 with no value). Over amorphous materials of all sorts, they were 1% high and 2% for 50 bond lengths, and 1% high and 13% for 53 coordination numbers. No formation energy or thermal conductivity was compared.", "properties": {"density": {"bar": "met", "least_change_taken_as_resolved": "12%"}, "Young's modulus": {"bar": "missed, with an error in a change of 21% (23% among films), against a bar of 11% and 64% for predicting no change", "least_change_taken_as_resolved": "26%"}, "refractive index": {"bar": "missed, with an error in a change of 4.1% among films, against a bar of 3.5% and 19% for predicting no change", "least_change_taken_as_resolved": "7%"}, "dielectric constant κ": {"bar": "missed, with an error in a change of 37% (45% among films), against a bar of 15% and 90% for predicting no change", "least_change_taken_as_resolved": "57%"}, "Tauc gap": {"bar": "missed, with an error in a change of 23%, against a bar of 9% and 39% for predicting no change", "least_change_taken_as_resolved": "26%"}, "mean bond length": {"bar": "missed, with an error in a change of 2.7% among films, against a bar of 2% and 22% for predicting no change", "least_change_taken_as_resolved": "4%"}, "mean coordination number": {"bar": "missed, with an error in a change of 13% (15% among films), against a bar of 10% and 69% for predicting no change", "least_change_taken_as_resolved": "17%"}}}, "known_limit": "In the comparison with measurements, five of nine films with much La or Zr had a calculated κ of 1.6 to 1.8 times the measured one, though two of LaLuO₃ had a third too little. So a rise in κ that comes from adding either may not be real.", "atoms_in_the_cell": {"Hf": 4, "Nb": 2, "O": 67, "Ti": 8, "Zr": 19}, "density_g_per_cm3": 5.675, "youngs_modulus_gpa": 139.01, "mean_coordination": 6.364, "mean_bond_length_angstrom": 2.081, "formation_energy_ev_per_atom": -3.541, "static_dielectric_constant": 26.874, "refractive_index": 2.246, "tauc_gap_ev": 4.45, "bulk_modulus_gpa": 119.551, "shear_modulus_gpa": 53.211, "electronic_dielectric_constant": 4.84, "hse06_gap_between_levels_at_gamma_ev": 4.406, "failures": [], "structure_from_the_learned_potential": {"cubic_cell_side_angstrom": 10.634, "positions_angstrom": {"Hf": [[3.907, 2.222, 7.778], [2.279, 8.338, 0.886], [9.043, 0.791, 2.861], [7.844, 7.359, 8.229]], "Nb": [[8.954, 9.221, 0.296], [1.133, 4.024, 8.614]], "O": [[7.618, 9.917, 2.074], [4.311, 7.405, 5.05], [5.066, 4.674, 2.313], [1.695, 6.863, 4.441], [8.836, 4.662, 1.674], [7.865, 5.801, 6.792], [5.195, 3.32, 9.179], [0.435, 8.779, 5.303], [7.556, 8.959, 9.643], [10.149, 1.06, 9.413], [5.912, 5.435, 4.994], [8.052, 3.323, 9.194], [2.721, 6.771, 7.191], [1.812, 1.143, 1.662], [9.846, 0.174, 1.079], [9.409, 8.243, 7.274], [10.598, 2.911, 7.457], [0.4, 0.838, 4.17], [7.56, 2.012, 1.847], [2.671, 2.054, 4.487], [2.735, 4.593, 9.486], [9.417, 6.629, 9.463], [3.797, 9.457, 1.434], [4.26, 0.731, 9.151], [3.422, 4.806, 4.245], [6.445, 8.525, 7.244], [9.256, 9.332, 3.727], [0.529, 3.82, 4.557], [8.802, 7.741, 1.376], [8.334, 1.011, 4.692], [2.278, 1.137, 7.074], [7.24, 7.897, 4.903], [4.539, 2.528, 0.931], [5.046, 5.893, 7.729], [3.191, 6.797, 2.166], [10.569, 3.824, 10.184], [5.339, 1.007, 6.998], [7.089, 5.779, 9.254], [5.655, 0.3, 0.563], [7.765, 0.096, 6.968], [6.652, 4.167, 0.544], [5.004, 3.514, 6.577], [2.47, 3.713, 6.998], [5.847, 8.224, 2.7], [2.044, 10.029, 10.275], [2.711, 9.661, 4.175], [1.962, 1.994, 9.673], [0.429, 5.67, 2.492], [9.272, 6.796, 4.035], [4.598, 8.629, 9.13], [4.122, 9.406, 6.564], [7.602, 2.863, 6.724], [4.028, 0.931, 2.732], [10.141, 2.547, 2.3], [1.491, 9.046, 7.623], [7.255, 0.935, 9.249], [5.894, 10.333, 4.557], [10.404, 8.972, 9.816], [8.417, 4.252, 4.198], [7.087, 6.181, 2.925], [0.823, 8.51, 2.172], [4.608, 6.349, 10.454], [2.643, 4.09, 1.825], [0.479, 5.535, 7.895], [5.86, 2.702, 3.882], [10.345, 0.527, 6.811], [2.086, 7.268, 9.814]], "Ti": [[7.701, 5.953, 4.96], [5.507, 8.81, 5.629], [2.148, 5.545, 2.998], [3.918, 7.032, 8.924], [0.183, 7.764, 3.754], [10.039, 4.249, 3.195], [7.84, 8.101, 3.033], [2.147, 0.534, 3.478]], "Zr": [[0.492, 7.478, 8.489], [6.562, 4.342, 7.829], [5.891, 10.158, 8.485], [0.349, 1.926, 0.472], [6.493, 2.152, 0.018], [8.614, 4.925, 10.358], [3.509, 0.664, 0.429], [3.955, 2.978, 3.076], [4.221, 4.47, 0.228], [1.201, 0.197, 8.536], [7.052, 4.018, 2.567], [8.782, 1.645, 7.947], [5.535, 10.173, 2.444], [3.825, 5.266, 6.23], [6.547, 1.605, 5.49], [0.95, 2.198, 5.742], [9.267, 9.765, 5.805], [2.452, 8.421, 5.812], [5.06, 6.456, 3.334]]}}, "structure_relaxed_by_dft": {"cubic_cell_side_angstrom": 10.615, "positions_angstrom": {"Hf": [[3.879, 2.224, 7.758], [2.319, 8.294, 0.88], [9.057, 0.803, 2.861], [7.815, 7.341, 8.228]], "Nb": [[8.95, 9.202, 0.274], [1.121, 4.003, 8.596]], "O": [[7.602, 9.875, 2.081], [4.296, 7.343, 5.083], [5.07, 4.666, 2.298], [1.694, 6.851, 4.43], [8.818, 4.656, 1.688], [7.842, 5.783, 6.793], [5.189, 3.309, 9.16], [0.431, 8.752, 5.296], [7.539, 8.938, 9.622], [10.112, 1.081, 9.413], [5.934, 5.447, 4.982], [8.035, 3.317, 9.176], [2.672, 6.751, 7.192], [1.826, 1.169, 1.663], [9.833, 0.161, 1.083], [9.386, 8.201, 7.261], [10.571, 2.896, 7.43], [0.4, 0.844, 4.149], [7.549, 2.002, 1.856], [2.673, 2.046, 4.48], [2.742, 4.589, 9.439], [9.394, 6.647, 9.473], [3.829, 9.422, 1.429], [4.232, 0.733, 9.122], [3.439, 4.795, 4.229], [6.419, 8.468, 7.221], [9.283, 9.285, 3.682], [0.572, 3.836, 4.512], [8.811, 7.73, 1.376], [8.322, 0.978, 4.677], [2.251, 1.129, 7.056], [7.39, 7.947, 4.945], [4.532, 2.529, 0.93], [5.017, 5.895, 7.734], [3.189, 6.79, 2.19], [10.549, 3.835, 10.181], [5.301, 1.026, 6.973], [7.065, 5.765, 9.249], [5.653, 0.301, 0.559], [7.7, 0.076, 6.941], [6.649, 4.164, 0.549], [4.977, 3.537, 6.572], [2.436, 3.706, 6.967], [5.815, 8.247, 2.888], [2.044, 10.001, 10.272], [2.715, 9.635, 4.166], [1.937, 2.009, 9.63], [0.442, 5.671, 2.432], [9.311, 6.707, 4.008], [4.564, 8.621, 9.096], [4.157, 9.386, 6.533], [7.58, 2.844, 6.708], [4.024, 0.924, 2.73], [10.124, 2.562, 2.305], [1.514, 9.031, 7.602], [7.229, 0.922, 9.224], [5.878, 10.335, 4.569], [10.378, 9.014, 9.729], [8.398, 4.239, 4.216], [7.077, 6.204, 2.933], [0.851, 8.508, 2.144], [4.551, 6.387, 10.481], [2.654, 4.104, 1.801], [0.427, 5.505, 7.894], [5.842, 2.698, 3.867], [10.286, 0.489, 6.811], [2.045, 7.245, 9.797]], "Ti": [[7.731, 5.948, 4.964], [5.519, 8.759, 5.585], [2.126, 5.53, 3.006], [3.889, 7.02, 8.906], [0.187, 7.762, 3.719], [10.014, 4.293, 3.197], [7.826, 8.089, 3.017], [2.147, 0.531, 3.467]], "Zr": [[0.481, 7.46, 8.447], [6.554, 4.325, 7.814], [5.863, 10.142, 8.424], [0.348, 1.943, 0.478], [6.484, 2.147, 0.018], [8.605, 4.926, 10.347], [3.515, 0.649, 0.427], [3.94, 2.974, 3.051], [4.227, 4.47, 0.209], [1.175, 0.177, 8.532], [7.038, 4.013, 2.578], [8.751, 1.623, 7.926], [5.528, 10.171, 2.447], [3.803, 5.264, 6.221], [6.527, 1.586, 5.466], [0.948, 2.191, 5.729], [9.206, 9.684, 5.781], [2.448, 8.409, 5.807], [5.024, 6.428, 3.331]]}}, "run_times": ["melt and quench on the learned potential PET-MAD-S 1.6 (with VASP's single points, to correct its pressure), 6 runs (96 to 103 atoms): 8,400 to 9,847 s each on 4 vCPUs (AMD EPYC).", "r²SCAN+rVV10 relaxation in VASP, 6 runs (96 to 103 atoms): 528 to 1,760 s each on 16 vCPUs (AMD EPYC, Intel Xeon).", "r²SCAN response to a field in VASP, 4 runs (100 to 103 atoms): 1,987 to 2,936 s each on 16 vCPUs (AMD EPYC).", "r²SCAN+rVV10 force constants in VASP, 4 runs (100 to 103 atoms): 519 to 1,004 s each on 16 vCPUs (AMD EPYC, Intel Xeon).", "r²SCAN+rVV10 elastic constants in VASP, 6 runs (96 to 103 atoms): 1,466 to 2,176 s each on 16 vCPUs (AMD EPYC).", "HSE06 levels in VASP, 4 runs (100 to 103 atoms): 310 to 369 s each on 16 vCPUs (AMD EPYC).", "r²SCAN optical spectrum in VASP, 4 runs (100 to 103 atoms): 719 to 1,285 s each on 16 vCPUs (AMD EPYC)."]}